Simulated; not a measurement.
{"formula": "C28H20Br2HgN8O2", "space_group": "P-1", "property": "point defect", "of": {"defect": "Br vacancy"}, "method": {"name": "HSE06 supercell at one k-point, with the atoms held where r²SCAN+rVV10 left them after a search in PBEsol, and corrected for its size", "program": "VASP 6.6.1, with our DFT code for the band gap and the permittivities, and pydefect 0.10.1 for the correction", "known_error": "Seven anion vacancies' levels were 0.5 eV from measured ones on average."}, "notes": ["Charges from +3 to −1 were calculated, in a supercell of 183 atoms whose images lie 11.4 Å apart. There, at one mean-value k-point, away from Γ, VASP relaxed 15 defect structures with PBEsol, and then, with r²SCAN+rVV10, the best at each charge that the defect held. A relaxation stops, often at its first step in the second functional, once it is predicted to gain under 4 meV more in the first or 8 meV in the second, and that gain is counted. One that runs out of steps may have up to 50 meV left. The size correction (after Kumagai and Oba) uses a static permittivity of 3.6 to 5.6 by axis.", "VASP then ran HSE06 on three of the defect's structures and on the perfect cell, with the atoms held. Those are the states that were stable in r²SCAN or might become so, and the hybrid hasn't tested any other charge. The valence-band top is the perfect cell's highest level, moved by r²SCAN's step from its k-point to the true top, and the gap of 2.5 eV is HSE06's by our DFT code. These values leave out spin–orbit coupling, which hardly changes the ground state's gap.", "Only the nearest neighbours are listed, so longer bonds may be left out.", "The remaining notes are on the crystal's structure and ground state.", "The gap in r²SCAN+rVV10 is typically 20 to 30% too narrow, by our tests."], "caution": "Some of these results are doubtful; see the notes after them.", "values": {"host_band_gap_eV": 2.5, "stable_charges": [1, -1], "transition_levels": [{"charges": "+1/-1", "above_valence_band_eV": 1.33, "below_conduction_band_eV": 1.16}]}, "structure": {"cell": {"a": 3.8, "b": 12.009, "c": 14.173, "alpha": 99.27, "beta": 90.89, "gamma": 90.61}, "sites": [["Hg", "1a", 0, 0, 0], ["C", "2i", -0.0024, 0.8959, 0.6616], ["C", "2i", 0.0158, 0.5637, 0.8015], ["C", "2i", 0.0369, 0.4776, 0.7216], ["C", "2i", 0.0421, 0.3037, 0.5709], ["C", "2i", 0.0741, 0.0953, 0.2415], ["C", "2i", 0.1016, 0.6321, 0.2733], ["C", "2i", 0.1281, 0.2075, 0.4042], ["C", "2i", 0.1332, 0.458, 0.1156], ["C", "2i", 0.1922, 0.4943, 0.6354], ["C", "2i", 0.1998, 0.4078, 0.5597], ["C", "2i", 0.1856, 0.0793, 0.7841], ["C", "2i", 0.2459, 0.6524, 0.1865], ["C", "2i", 0.2612, 0.5671, 0.1095], ["C", "2i", 0.2711, 0.0676, 0.6877], ["O", "2i", 0.3143, 0.2773, 0.3738], ["N", "2i", 0.0174, 0.2131, 0.4955], ["N", "2i", 0.0203, 0.9971, 0.8191], ["N", "2i", 0.1011, 0.717, 0.3494], ["N", "2i", 0.177, 0.9758, 0.6264], ["H", "2i", 0.1246, 0.8547, 0.4912], ["H", "2i", 0.1226, 0.6467, 0.7965], ["H", "2i", 0.1495, 0.3911, 0.0546], ["H", "2i", 0.2079, 0.1627, 0.2131], ["H", "2i", 0.2536, 0.1546, 0.8344], ["H", "2i", 0.3055, 0.5762, 0.63], ["H", "2i", 0.3144, 0.4175, 0.4924], ["H", "2i", 0.3432, 0.7363, 0.1818], ["H", "2i", 0.3736, 0.5843, 0.0435], ["H", "2i", 0.4214, 0.1331, 0.661], ["Br", "2i", 0.5657, 0.1709, 0.0259]], "relaxed_in": "r²SCAN+rVV10", "starting_structure": "a measured one from the Crystallography Open Database"}, "ground_state": {"method": "r²SCAN+rVV10", "program": "our DFT code", "energy_above_hull_meV_per_atom": 231, "magnetic_order": "none"}, "notes_on_the_results": {"notes": ["As the Fermi level rises through the gap, the defect's charge goes from +1 to −1. (+1/−1) lies 1.33 eV above the valence-band top and 1.16 eV below the conduction-band bottom. It takes more than one electron at once (negative U), and there the charge 0 lies 0.19 eV higher.", "Counting from the valence-band top, the study from r²SCAN+rVV10's energies, in the same gap, has (+1/−1) at 1.26 eV.", "At a charge of +1, its 2 nearest Hg (at first 2.63 to 2.93 Å away) move about 0.25 Å outwards, and its 3 nearest H (at first 2.92 to 3.07 Å away) move by under 0.05 Å on average. At a charge of −1, one Hg atom nearby moves 1.5 Å towards the site, and then has 1 Hg at 2.66 Å, 1 Br at 2.68 Å and 2 N at 2.83 Å.", "HSE06 often makes so wide a gap too narrow, by a few tenths of an eV or, in the widest, by over 2 eV, so levels may lie further from one edge or both than is given, and one just inside the true gap may be missed.", "The remaining notes are on the crystal's structure and ground state.", "The crystal's relaxation moved far from the starting structure.", "Its volume ends 7% smaller than in the measured structure from which it began. The calculation leaves out thermal and zero-point expansion."]}, "run_times": {"this_property": ["Our DFT code, r²SCAN single point, 2 runs (61 atoms): 10 s (16 k-points) and 21 s (72 k-points) on 16 vCPUs.", "Our DFT code, r²SCAN single point with band energies, 3 runs (61 atoms): from 17 s (16 k-points, bands at 30 k-points) to 30 s (16 k-points, bands at 71 k-points) on 16 vCPUs, summing to 73 s.", "Our DFT code, HSE06 single point with band energies (61 atoms, 20 k-points, bands at 2 k-points): 9.7 min on 32 vCPUs (Intel Xeon).", "Our DFT code, r²SCAN DFPT Γ-point phonons, permittivity and Born charges with their ground state (61 atoms, 24 k-points, further k-points of its own for the field's response): 3.3 min on 16 vCPUs (AMD EPYC).", "Our DFT code, r²SCAN DFPT Γ-point phonons with their ground state (61 atoms, 108 k-points): 51 min on 16 vCPUs (Intel Xeon).", "pydefect, finite-size charge corrections, 16 runs: 2 to 4 s each on 4 vCPUs, summing to 45 s.", "Its runs, timed or not, include those on the perfect crystal, and the semilocal search for the defect's structures."]}}